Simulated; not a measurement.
{"material": "amorphous TaYO₄ on monolayer WSe₂", "family": "amorphous insulators on monolayer channels", "design": {"channel": "WSe2", "host": "Y", "guest": "Ta", "share": 0.5, "nitrogen": 0}, "what": "one periodic stack of amorphous TaYO₄ and monolayer WSe₂, with two interfaces", "formula": "Ta19W12Y19H8O80Se24", "method": "A stack is periodic, with one perfect trigonal prismatic sheet of 12 formula units between the two faces of a film of the insulator. The film was melted and quenched alone by the learned potential PET-MAD, with every mass set to 25 u, and four hydrogens on each face, which extra anions balance (two H₂O in an oxide). Restraints kept it within 21 Å, the anions apart, and each hydrogen on an anion near its face. That potential, with D3's dispersion, laid the sheet on the film and set the stack's height. Then r²SCAN+rVV10 relaxed its atoms for up to about eight steps at Γ, and r²SCAN at one other k-point lined up the sheet and the film's middle by the potentials at their atoms. The insulator's edges are medians over 6 cells of the glass alone, which PET-MAD quenched and r²SCAN relaxed. They are from PBE0 with 1/ε∞ of exact exchange, in one snapshot of PET-MAD's zero-point and 300 K vibrations. The sheet is cut from the 2H crystal, as r²SCAN+rVV10 relaxes that. Its edges are the free sheet's in HSE06, each moved as spin–orbit coupling moves r²SCAN's. The code is our DFT code, but for the crystal, the spin–orbit shifts and the glass's ε∞, which are VASP's.", "check_against_measurements": {"summary": "This method failed its check, against 20 barriers for holes by photoemission on MoS₂ and WS₂ of one or more layers. A change of insulator was 1.31 eV off (root mean square), where 0.5 was allowed and predicting no change gives 1.28. The values were 1.0 eV off, and the worst, one each of TiO₂ and ZnO, 2.5 eV. Three changes of channel on silica were 0.95 eV off, against 0.57. Six conduction edges by internal photoemission were from 0.4 eV too low to 1.4 eV too high. These figures are from before hydrogen was tethered to the anions in the melt. The channel's gap, which the barrier for electrons subtracts, is unchecked, as are the density, the permittivity and the bonds.", "properties": {}}, "caveats": ["The barriers rest on the dipoles of the film's faces, which the potential and the assumed amount of hydrogen set, and the standard errors leave that out. The potential feels no long-range field, and nothing keeps a film unpolarised. So a stack's barriers are for the film's middle, between faces whose own can differ by 2 eV. An insulator that is grown on a sheet may meet it quite differently, and its screening of the sheet's gap isn't included.", "A stack has a gap if r²SCAN gives it over 0.3 eV at its one k-point. The others are averaged in, and the mean is unsound if they are the majority.", "By our own rule, a cell is partly crystallised if its cations' strongest Bragg peak is over half a perfect crystal's. Glassy ones have 0.15 to 0.4 of it, and some lie between.", "The hybrid's gaps of these glasses can miss those of real films by about 2 eV either way. Silica's is 9.9 eV against a measured 8.9 (Afanas'ev and Stesmans, 2000).", "The quick quench leaves defects in some films, such as molecules of water, or silicon with under four anions."], "this_stack": {"electron_barrier_ev": 1.359, "hole_barrier_ev": 2.807, "r2scan_gap_at_one_k_point_ev": 2.276}, "mean_of_all_stacks": {"electron_barrier_ev": 1.547, "hole_barrier_ev": 2.622, "percent_with_a_gap": 100.0}, "partly_crystallised": false, "strongest_bragg_peak_of_the_cations": 0.206, "closest_pair_across_without_hydrogen": {"atoms": "Se–O", "angstrom": 2.98}, "hydrogens_on_no_anion": 0, "oxygens_with_two_or_more_hydrogens": 1, "quench_ps": 15.0, "structure_from_learned_potential": {"lattice_angstrom": [[11.424, 0.0, 0.0], [-5.712, 9.894, 0.0], [0.0, 0.0, 24.052]], "sites_fractional": [["W", 0.1437, 0.6675, 0.0692], ["Se", 0.8117, 0.3348, 0.0014], ["Se", 0.8113, 0.3358, 0.1383], ["W", 0.3117, 0.0031, 0.0691], ["Se", 0.9772, 0.6679, 0.0009], ["Se", 0.9781, 0.6682, 0.139], ["W", 0.1453, 0.1687, 0.0696], ["Se", 0.8113, 0.8367, 0.0027], ["Se", 0.8119, 0.835, 0.1395], ["W", 0.3112, 0.5018, 0.0695], ["Se", 0.9774, 0.1677, 0.0011], ["Se", 0.98, 0.1695, 0.1393], ["W", 0.4772, 0.8345, 0.0695], ["Se", 0.1445, 0.5011, 0.0003], ["Se", 0.145, 0.5022, 0.1388], ["W", 0.4777, 0.3344, 0.0702], ["Se", 0.1442, 0.0013, 0.0004], ["Se", 0.1456, 0.0026, 0.1388], ["W", 0.644, 0.668, 0.0705], ["Se", 0.3121, 0.3351, 0.0004], ["Se", 0.3112, 0.3354, 0.1389], ["W", 0.8119, 0.003, 0.071], ["Se", 0.4787, 0.6684, 0.0006], ["Se", 0.4769, 0.6679, 0.1388], ["W", 0.6438, 0.1679, 0.0702], ["Se", 0.3113, 0.8349, 0.0001], ["Se", 0.3088, 0.8353, 0.1371], ["W", 0.8111, 0.5022, 0.0701], ["Se", 0.4796, 0.1695, 0.0003], ["Se", 0.4773, 0.1678, 0.1392], ["W", 0.9789, 0.8353, 0.0701], ["Se", 0.6438, 0.5015, 0.0018], ["Se", 0.6444, 0.5015, 0.1395], ["W", 0.9791, 0.3352, 0.0699], ["Se", 0.6457, 0.0019, 0.0011], ["Se", 0.6429, 0.0009, 0.1394], ["Y", 0.2632, 0.7413, 0.3217], ["Y", 0.688, 0.1404, 0.4944], ["O", 0.8764, 0.52, 0.6588], ["O", 0.2256, 0.839, 0.8302], ["O", 0.368, 0.2463, 0.5493], ["Ta", 0.598, 0.6879, 0.5341], ["O", 0.5533, 0.509, 0.5385], ["O", 0.9649, 0.6509, 0.4809], ["Y", 0.4198, 0.0365, 0.3935], ["Y", 0.9005, 0.5296, 0.5613], ["Y", 0.4959, 0.3699, 0.4632], ["O", 0.025, 0.1879, 0.5021], ["Ta", 0.0462, 0.8151, 0.4421], ["Y", 0.5989, 0.7267, 0.6867], ["O", 0.7761, 0.0757, 0.357], ["O", 0.4846, 0.2937, 0.6516], ["O", 0.1984, 0.4697, 0.7817], ["O", 0.2755, 0.2938, 0.4384], ["O", 0.315, 0.6277, 0.3852], ["Ta", 0.3846, 0.0236, 0.8284], ["O", 0.7552, 0.9897, 0.4677], ["O", 0.1546, 0.8981, 0.5226], ["Ta", 0.6867, 0.6315, 0.3837], ["Y", 0.2896, 0.6301, 0.575], ["O", 0.0004, 0.1966, 0.7874], ["O", 0.2035, 0.5116, 0.6688], ["O", 0.4892, 0.5347, 0.406], ["O", 0.2162, 0.3994, 0.5636], ["O", 0.8867, 0.1254, 0.6776], ["O", 0.8322, 0.1299, 0.5664], ["Ta", 0.2189, 0.8657, 0.589], ["O", 0.6818, 0.4053, 0.7471], ["O", 0.4202, 0.8216, 0.2534], ["O", 0.7983, 0.6727, 0.9037], ["Ta", 0.7226, 0.0965, 0.6383], ["O", 0.7288, 0.0458, 0.7735], ["Y", 0.5193, 0.8002, 0.4212], ["O", 0.4848, 0.649, 0.6066], ["O", 0.05, 0.5495, 0.8443], ["O", 0.0333, 0.1108, 0.3476], ["O", 0.4912, 0.9318, 0.8466], ["O", 0.5187, 0.753, 0.7674], ["Ta", 0.8429, 0.8151, 0.8541], ["O", 0.3795, 0.0604, 0.7556], ["O", 0.6847, 0.8316, 0.8763], ["O", 0.8855, 0.7108, 0.5824], ["O", 0.596, 0.0975, 0.5795], ["O", 0.5719, 0.1865, 0.84], ["Ta", 0.0382, 0.5086, 0.6806], ["O", 0.6643, 0.5789, 0.6598], ["Ta", 0.9056, 0.0364, 0.7404], ["O", 0.6157, 0.9256, 0.661], ["O", 0.6956, 0.4889, 0.4243], ["O", 0.967, 0.9448, 0.4732], ["Ta", 0.6151, 0.8878, 0.8157], ["O", 0.8526, 0.3677, 0.3718], ["Y", 0.9565, 0.2631, 0.333], ["O", 0.0857, 0.5278, 0.3097], ["O", 0.4344, 0.5134, 0.7041], ["O", 0.5466, 0.2199, 0.5004], ["O", 0.8824, 0.3496, 0.4981], ["Y", 0.012, 0.5107, 0.4251], ["Ta", 0.6817, 0.4312, 0.6718], ["O", 0.7536, 0.8499, 0.5718], ["O", 0.1361, 0.7489, 0.3976], ["O", 0.1061, 0.8961, 0.6527], ["O", 0.2018, 0.0096, 0.4251], ["O", 0.9532, 0.3899, 0.7389], ["O", 0.4574, 0.8852, 0.3542], ["Y", 0.7329, 0.2516, 0.77], ["O", 0.2672, 0.9745, 0.3161], ["O", 0.2692, 0.3639, 0.3265], ["O", 0.9865, 0.9705, 0.8772], ["Ta", 0.0367, 0.367, 0.828], ["O", 0.8342, 0.8693, 0.6821], ["O", 0.6684, 0.7872, 0.3598], ["O", 0.4489, 0.691, 0.5037], ["O", 0.6901, 0.2158, 0.6792], ["O", 0.2994, 0.0966, 0.8676], ["O", 0.2221, 0.2727, 0.6662], ["O", 0.1192, 0.3169, 0.8805], ["O", 0.3457, 0.0483, 0.6171], ["O", 0.2902, 0.2744, 0.771], ["O", 0.6839, 0.3707, 0.5887], ["O", 0.896, 0.7693, 0.3922], ["Ta", 0.5084, 0.2064, 0.5795], ["O", 0.7487, 0.4356, 0.8856], ["Y", 0.3977, 0.4176, 0.611], ["Y", 0.8598, 0.9586, 0.3903], ["O", 0.8533, 0.2915, 0.8462], ["O", 0.4599, 0.2467, 0.3869], ["Y", 0.1811, 0.1212, 0.5018], ["O", 0.066, 0.0318, 0.746], ["O", 0.9768, 0.392, 0.6077], ["O", 0.1028, 0.6701, 0.7287], ["O", 0.1189, 0.6726, 0.6089], ["O", 0.3581, 0.8436, 0.5681], ["O", 0.8259, 0.1905, 0.2567], ["O", 0.6836, 0.5477, 0.3186], ["O", 0.1202, 0.527, 0.5118], ["Y", 0.623, 0.0096, 0.2928], ["Ta", 0.8734, 0.0035, 0.5243], ["Ta", 0.9384, 0.8612, 0.6236], ["O", 0.9334, 0.7343, 0.8087], ["O", 0.7929, 0.8677, 0.7835], ["Y", 0.1547, 0.1605, 0.8404], ["Y", 0.2649, 0.1138, 0.6958], ["O", 0.6875, 0.7291, 0.4657], ["O", 0.5166, 0.9797, 0.4549], ["Ta", 0.286, 0.4467, 0.3926], ["Ta", 0.265, 0.3976, 0.7273], ["Ta", 0.0352, 0.3462, 0.5403], ["O", 0.0195, 0.0208, 0.5796], ["Y", 0.6654, 0.3523, 0.3464], ["O", 0.0984, 0.3799, 0.4075], ["O", 0.5624, 0.1451, 0.3167], ["Ta", 0.0722, 0.6942, 0.8025], ["Y", 0.2356, 0.1557, 0.3543], ["H", 0.0072, 0.5239, 0.2928], ["H", 0.8367, 0.2355, 0.2216], ["H", 0.4061, 0.7922, 0.2152], ["H", 0.3346, 0.0133, 0.2869], ["H", 0.8031, 0.3938, 0.8745], ["H", 0.6653, 0.387, 0.8649], ["H", 0.7865, 0.5806, 0.8963], ["H", 0.6206, 0.1785, 0.8713]]}, "structure_after_r2scan": {"lattice_angstrom": [[11.424, 0.0, 0.0], [-5.712, 9.894, 0.0], [0.0, 0.0, 24.052]], "sites_fractional": [["W", 0.1395, 0.6689, 0.0712], ["Se", 0.8074, 0.336, 0.0029], ["Se", 0.8073, 0.3377, 0.1406], ["W", 0.307, 0.0043, 0.071], ["Se", 0.9739, 0.6699, 0.0022], ["Se", 0.9738, 0.6697, 0.1411], ["W", 0.1401, 0.1696, 0.0713], ["Se", 0.8075, 0.839, 0.0037], ["Se", 0.8074, 0.8367, 0.1417], ["W", 0.3066, 0.5031, 0.0712], ["Se", 0.9725, 0.1692, 0.0021], ["Se", 0.9757, 0.1706, 0.1415], ["W", 0.473, 0.8363, 0.0715], ["Se", 0.1399, 0.5026, 0.0016], ["Se", 0.1411, 0.5038, 0.1412], ["W", 0.4738, 0.3365, 0.0719], ["Se", 0.14, 0.0029, 0.0018], ["Se", 0.141, 0.004, 0.141], ["W", 0.6404, 0.6701, 0.0719], ["Se", 0.3073, 0.3362, 0.0019], ["Se", 0.3065, 0.3365, 0.1408], ["W", 0.8073, 0.0045, 0.0727], ["Se", 0.4741, 0.6702, 0.0018], ["Se", 0.4729, 0.6687, 0.1406], ["W", 0.6397, 0.1694, 0.0721], ["Se", 0.3067, 0.8366, 0.0016], ["Se", 0.3045, 0.8369, 0.1398], ["W", 0.8066, 0.5039, 0.0715], ["Se", 0.4748, 0.1707, 0.0019], ["Se", 0.4728, 0.1696, 0.1414], ["W", 0.9743, 0.8369, 0.0719], ["Se", 0.6391, 0.5031, 0.0027], ["Se", 0.6402, 0.5033, 0.1415], ["W", 0.9748, 0.3365, 0.0718], ["Se", 0.6408, 0.0035, 0.0025], ["Se", 0.6387, 0.0024, 0.1417], ["Y", 0.264, 0.7428, 0.3203], ["Y", 0.6916, 0.1409, 0.4909], ["O", 0.8773, 0.516, 0.6562], ["O", 0.2321, 0.8425, 0.8267], ["O", 0.3694, 0.2453, 0.5472], ["Ta", 0.599, 0.6865, 0.5334], ["O", 0.5539, 0.5079, 0.5375], ["O", 0.9645, 0.6504, 0.4791], ["Y", 0.4165, 0.0359, 0.3944], ["Y", 0.9038, 0.5287, 0.5591], ["Y", 0.495, 0.3691, 0.4619], ["O", 0.0226, 0.1847, 0.5008], ["Ta", 0.0446, 0.8156, 0.4414], ["Y", 0.6001, 0.7264, 0.6848], ["O", 0.7731, 0.0753, 0.3624], ["O", 0.4869, 0.2938, 0.6494], ["O", 0.2025, 0.4703, 0.7805], ["O", 0.2747, 0.295, 0.4382], ["O", 0.31, 0.6262, 0.3859], ["Ta", 0.3909, 0.0263, 0.8261], ["O", 0.7497, 0.9801, 0.4697], ["O", 0.1552, 0.8958, 0.5211], ["Ta", 0.6852, 0.6304, 0.3826], ["Y", 0.2902, 0.6298, 0.5739], ["O", 0.0052, 0.1997, 0.7849], ["O", 0.2055, 0.5103, 0.6675], ["O", 0.487, 0.5333, 0.4043], ["O", 0.2192, 0.4004, 0.5597], ["O", 0.8864, 0.1236, 0.676], ["O", 0.8339, 0.1298, 0.5658], ["Ta", 0.2207, 0.8662, 0.5877], ["O", 0.6841, 0.4041, 0.7453], ["O", 0.4275, 0.8192, 0.2548], ["O", 0.8077, 0.6772, 0.9064], ["Ta", 0.7223, 0.0953, 0.6368], ["O", 0.7334, 0.0464, 0.7722], ["Y", 0.5168, 0.7994, 0.4216], ["O", 0.4847, 0.6464, 0.6057], ["O", 0.0547, 0.5507, 0.8433], ["O", 0.0301, 0.1081, 0.3493], ["O", 0.4977, 0.9337, 0.8444], ["O", 0.5248, 0.7526, 0.766], ["Ta", 0.8487, 0.8172, 0.8558], ["O", 0.39, 0.0661, 0.7533], ["O", 0.6873, 0.8296, 0.8761], ["O", 0.8891, 0.7095, 0.5817], ["O", 0.5986, 0.0973, 0.5769], ["O", 0.5783, 0.1891, 0.84], ["Ta", 0.0411, 0.5107, 0.679], ["O", 0.6685, 0.5794, 0.6592], ["Ta", 0.9073, 0.0363, 0.7393], ["O", 0.6137, 0.925, 0.6598], ["O", 0.6942, 0.4882, 0.4231], ["O", 0.9664, 0.942, 0.4733], ["Ta", 0.6208, 0.8864, 0.8148], ["O", 0.8487, 0.3647, 0.3738], ["Y", 0.9534, 0.259, 0.3362], ["O", 0.0806, 0.5286, 0.3165], ["O", 0.4359, 0.5113, 0.7022], ["O", 0.5489, 0.2199, 0.498], ["O", 0.8844, 0.3504, 0.497], ["Y", 0.0175, 0.5159, 0.4223], ["Ta", 0.6834, 0.4297, 0.6701], ["O", 0.7548, 0.8465, 0.5724], ["O", 0.139, 0.7552, 0.3966], ["O", 0.1081, 0.8955, 0.6521], ["O", 0.2011, 0.0131, 0.4245], ["O", 0.9555, 0.3907, 0.7371], ["O", 0.4521, 0.883, 0.3555], ["Y", 0.7353, 0.2507, 0.7687], ["O", 0.2691, 0.979, 0.3151], ["O", 0.2623, 0.3632, 0.3263], ["O", 0.9912, 0.9742, 0.8783], ["Ta", 0.0403, 0.3681, 0.827], ["O", 0.8354, 0.8694, 0.6821], ["O", 0.666, 0.7869, 0.3596], ["O", 0.4487, 0.6882, 0.5031], ["O", 0.6909, 0.2158, 0.6772], ["O", 0.3042, 0.099, 0.8644], ["O", 0.2221, 0.271, 0.6641], ["O", 0.1203, 0.3152, 0.8795], ["O", 0.3475, 0.0482, 0.6151], ["O", 0.2933, 0.2746, 0.7685], ["O", 0.6853, 0.3707, 0.5865], ["O", 0.8937, 0.7669, 0.3912], ["Ta", 0.511, 0.206, 0.5771], ["O", 0.7466, 0.4352, 0.8881], ["Y", 0.3968, 0.4154, 0.6089], ["Y", 0.8576, 0.9553, 0.3918], ["O", 0.8568, 0.2931, 0.8445], ["O", 0.4567, 0.2469, 0.3854], ["Y", 0.1803, 0.1217, 0.5002], ["O", 0.0691, 0.0328, 0.7448], ["O", 0.9827, 0.3929, 0.6059], ["O", 0.1026, 0.6692, 0.7278], ["O", 0.1223, 0.6733, 0.6093], ["O", 0.3589, 0.8431, 0.5661], ["O", 0.8233, 0.1843, 0.2598], ["O", 0.6822, 0.5461, 0.3176], ["O", 0.1206, 0.5305, 0.5108], ["Y", 0.6228, 0.0052, 0.2959], ["Ta", 0.8735, 0.0019, 0.5253], ["Ta", 0.9392, 0.8584, 0.6235], ["O", 0.9376, 0.7361, 0.8096], ["O", 0.8003, 0.8715, 0.7847], ["Y", 0.1574, 0.1603, 0.8387], ["Y", 0.2679, 0.1147, 0.695], ["O", 0.6874, 0.7241, 0.465], ["O", 0.5161, 0.9789, 0.4547], ["Ta", 0.2835, 0.4459, 0.3926], ["Ta", 0.2659, 0.3974, 0.7252], ["Ta", 0.0367, 0.347, 0.5377], ["O", 0.0199, 0.0177, 0.5793], ["Y", 0.6639, 0.3503, 0.3457], ["O", 0.0963, 0.3769, 0.4101], ["O", 0.5616, 0.1413, 0.3189], ["Ta", 0.0761, 0.6958, 0.8019], ["Y", 0.2343, 0.1564, 0.3523], ["H", 0.0029, 0.5221, 0.2978], ["H", 0.834, 0.2277, 0.2244], ["H", 0.4235, 0.7813, 0.2187], ["H", 0.3396, 0.02, 0.2871], ["H", 0.8044, 0.3983, 0.8764], ["H", 0.6621, 0.3809, 0.8686], ["H", 0.7871, 0.5823, 0.8987], ["H", 0.6276, 0.1775, 0.8702]]}, "definitions": "The barrier for holes is the channel's valence edge less the insulator's, and that for electrons is the insulator's conduction edge less the channel's. By our own rule, the glass's valence edge passes over one filled level for every 20 anions, which in oxides usually puts it 0.2 to 0.7 eV under the highest, and with nitrogen can put it further. Its conduction edge passes over up to as many empty levels that are spread over fewer than ten atoms.", "run_times": ["r²SCAN and HSE06 on the channel in our DFT code, 2 runs (3 to 12 atoms): 24 to 45 s each on 16 vCPUs (AMD EPYC, Intel Xeon).", "melt, quench and vibrations of the glass with PET-MAD, 6 runs (96 atoms): 1,339 to 1,531 s each on 4 vCPUs (AMD EPYC).", "r²SCAN relaxation of the glass in our DFT code, 6 runs (96 atoms): 94 to 526 s each on 16 vCPUs (AMD EPYC, Intel Xeon).", "levels of the glass in our DFT code, once with HSE06 and twice with dielectric-dependent PBE0, 6 runs (96 atoms): 187 to 313 s each on 16 vCPUs (AMD EPYC, Intel Xeon).", "melt and quench of the film with PET-MAD, 16 runs (126 atoms): 1,295 to 3,818 s each on 4 vCPUs (AMD EPYC).", "relaxation of the sheet on the film with PET-MAD and D3, 16 runs (162 atoms): 469 to 949 s each on 4 vCPUs (AMD EPYC).", "r²SCAN+rVV10 relaxation of the stack in our DFT code, 16 runs (162 atoms): 74 to 158 s each on 16 vCPUs (AMD EPYC)."]}